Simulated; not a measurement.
{"formula": "Cs2B12Br12", "space_group": "R-3", "property": "refractive index and optical absorption", "method": {"name": "r²SCAN+rVV10 by independent particles, moved to HSE06's gap, without excitons, local fields, phonons or spin–orbit coupling", "program": "dft", "known_error": "In our tests on 54 crystals with direct gaps over 1.2 eV, it missed the refractive index measured below the gap by 3% on average, while Abbe numbers were about a quarter too high, and absorption near the edge was often only half the measured."}, "notes": ["Local fields would lower the index and the absorption most for light polarised perpendicular to its layers. In our tests on four layered semiconductors, that index less the one within the layers was 0.2 to 0.6 too high, so a large birefringence may be half the real one, and a small one many times too small or of the wrong sign.", "The onsets share the error of HSE06's gap. In our tests on 150 semiconductors to which it gave 1 to 4 eV, HSE06 missed the measured gap by 0.3 eV on average, and was up to about 1 eV too narrow in ionic ones.", "The remaining notes are on the crystal's structure and ground state.", "The gap in r²SCAN+rVV10 is typically 20 to 30% too narrow, by our tests."], "caution": "The crystal's structure or ground state is in some doubt; see the notes after the results.", "values": {"refractive_index_at_long_wavelengths": 1.86, "electronic_permittivity": 3.44, "refractive_index_at_589_nm": 1.89, "birefringence_at_long_wavelengths": 0.001, "birefringence_at_589_nm": 0.001, "abbe_number": 35, "onset_of_direct_absorption_at_1_per_μm_eV": 4.43, "onset_above_band_gap_eV": 0.55, "onset_of_direct_absorption_at_10_per_μm_eV": 6.36, "direct_absorption_at_589_nm_per_μm": 0, "efficiency_of_an_ideal_solar_cell_0.5_μm_thick_by_direct_absorption_percent": 0.0}, "structure": {"cell": {"a": 9.692, "c": 22.822}, "sites": [["Cs", "6c", 0, 0, 0.088], ["B", "18f", 0.0283, 0.1178, 0.5591], ["B", "18f", 0.0456, 0.1895, 0.4858], ["Br", "18f", 0.0245, 0.7635, 0.2018], ["Br", "18f", 0.0556, 0.2505, 0.6275]], "relaxed_in": "r²SCAN+rVV10", "starting_structure": "a calculated one from the Materials Cloud three-dimensional crystals database, as copied in the data set Massive Atomic Diversity"}, "ground_state": {"method": "r²SCAN+rVV10", "program": "dft", "energy_above_hull_meV_per_atom": 13, "magnetic_order": "none"}, "notes_on_the_results": {"notes": ["Every transition is moved up by 0.74 eV, which makes the least direct gap 3.97 eV, as in HSE06. The band gap in HSE06 is 3.88 eV, and without phonons nothing is absorbed between the two.", "The transition across r²SCAN+rVV10's least direct gap, at Γ, is weak: its Kane energy 2|p|²/m is 0.02 eV, as a mean over polarisations (0.03 across c and 0.00 along c). That is summed over the 2 transitions within about 0.03 eV of the lowest. The first transition at that point whose mean Kane energy is 1 eV or more lies 2.58 eV higher.", "Direct absorption that is under 1 per μm, but can still matter in a thick piece, begins at the least direct gap of 3.97 eV.", "The polarisations' onsets lie close together: their spread, from where one reaches 1 per μm to where all do, is 0.05 eV.", "Up to 11 eV, the mean ε₂, smoothed, has 5 peaks, of which the lowest in energy and the most prominent are 0.24 at 4.8 eV, 4.8 at 6.8 eV, 4.5 at 8.4 eV and 6.7 at 10.3 eV.", "The remaining notes are on the crystal's structure and ground state.", "The crystal lies 13 meV per atom above another structure of this formula, one from the Materials Project in space group R-3 too but with its atoms arranged differently."]}, "run_times": {"this_property": ["HSE06 single point (26 atoms, 2×2×2 k-mesh): 14 s on 16 vCPUs (AMD EPYC).", "r²SCAN+rVV10 single point with independent-particle optics (26 atoms, 3×3×3 k-mesh, 114 empty bands): 7.6 min on 4 vCPUs (AMD EPYC).", "r²SCAN+rVV10 single point with independent-particle optics (26 atoms, 3×3×3 k-mesh, 1 k-point for the optics, 51 empty bands): 15 s on 16 vCPUs (AMD EPYC).", "Together these used 38 vCPU-minutes."]}}